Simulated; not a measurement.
{"formula": "Tb3CuSiSe7", "space_group": "P6_3", "property": "point defect", "of": {"defect": "Al on Si's site"}, "method": {"name": "HSE06 supercell at one k-point, with the atoms held where r²SCAN left them after a search in PBEsol, and corrected for its size", "program": "VASP 6.6.1, with our DFT code for the band gap and the permittivities, and pydefect 0.10.1 for the correction"}, "notes": ["Charges from +1 to −1 were calculated, in a supercell of 48 atoms whose images lie 10.3 Å apart. There, at one mean-value k-point, away from Γ, VASP relaxed eight defect structures with PBEsol, and then, with r²SCAN, the best at each charge that the defect held. A relaxation stops, often at its first step in the second functional, once it is predicted to gain under 4 meV more in the first or 8 meV in the second, and that gain is counted. One that runs out of steps may have up to 50 meV left. The size correction (after Kumagai and Oba) uses a static permittivity of 15.8 to 17.4 by axis.", "Only the nearest neighbours are listed, so longer bonds may be left out.", "The remaining notes are on the crystal's structure and ground state.", "Tb is calculated as trivalent, with its 4f electrons held in the core, so their moment and levels are left out. Its PAW file is pslibrary's, regenerated with an added f projector that was set by agreement with VASP.", "r²SCAN puts Cu's and Ag's filled d levels too high, so such a compound's gap is typically 0.6 to 1.1 eV too narrow, and can close."], "caution": "Some of these results are doubtful; see the notes after them.", "values": {"host_band_gap_eV": 2.35, "stable_charges": [0, -1], "transition_levels": [{"charges": "0/-1", "above_valence_band_eV": null, "below_conduction_band_eV": null}]}, "structure": {"cell": {"a": 10.329, "c": 6.017}, "sites": [["Tb", "6c", 0.1328, 0.3562, 0], ["Cu", "2a", 0, 0, 0.452], ["Si", "2b", "1/3", "2/3", 0.5903], ["Se", "2b", "1/3", "2/3", 0.2162], ["Se", "6c", 0.0985, 0.2595, 0.468], ["Se", "6c", 0.1017, 0.5794, 0.7425]], "relaxed_in": "r²SCAN", "starting_structure": "a calculated one from the Materials Project"}, "ground_state": {"method": "r²SCAN", "program": "our DFT code", "energy_above_hull_meV_per_atom": 0, "magnetic_order_without_4f_moments": "none"}, "notes_on_the_results": {"notes": ["VASP then ran HSE06 on two of the defect's structures and on the perfect cell, with the atoms held. Those are the states that were stable in r²SCAN or might become so, and the hybrid hasn't tested any other charge. The valence-band top is the perfect cell's highest level, moved by r²SCAN's step from its k-point to the true top, and the gap of 2.4 eV is HSE06's by our DFT code. The 4f electrons of Tb are held in the core, so any band edge, level or trapping that they would bring is left out.", "A carrier is widely spread in the hybrid. In so small a cell its exchange with itself and the size correction then make its level too deep, so that isn't settled. In our tests such acceptors came out 0.15 to 0.35 eV deeper than measured.", "As the Fermi level rises through the gap, the defect's charge goes from 0 to −1. (0/−1) isn't settled, and came out 0.16 eV above the valence-band top and 2.19 eV below the conduction-band bottom. No positive state was found to be stable in the gap.", "Counting from the valence-band top, the study from r²SCAN's energies, in the same gap, has (0/−1) shallow, about 0.043 eV from the valence-band top by a hydrogen-like model.", "At a charge of −1, it has 4 Se at 2.33 to 2.38 Å, where Si had 4 Se at 2.25 to 2.28 Å. At a charge of 0, with one unpaired electron and 44% of the atoms' spin on one Cu and four Se, it has 4 Se at 2.32 to 2.39 Å, where Si had 4 Se at 2.25 to 2.28 Å.", "At a charge of 0 a carrier has a wide orbital, which in so small a cell gains up to 0.12 eV too much by exchange with itself, so it may be bound that much less."], "on_the_method": {"known_error": "Only two deep acceptors' levels were checked, which were 0.06 and 0.13 eV deeper than measured."}}, "run_times": {"this_property": ["Our DFT code, r²SCAN single point (24 atoms, 36 k-points): 37 s on 4 vCPUs (Intel Xeon).", "Our DFT code, HSE06 single point with band energies (24 atoms, 36 k-points, bands at 2 k-points): 7.5 min on 32 vCPUs (Intel Xeon).", "Our DFT code, r²SCAN single point with band energies (24 atoms, 45 k-points, bands at 4 k-points): 41 s on 4 vCPUs (Intel Xeon).", "Our DFT code, r²SCAN DFPT Γ-point phonons, permittivity and Born charges with their ground state (24 atoms, 45 k-points, 288-point k-mesh for the field's response in a reduced basis): 69 min on 16 vCPUs (AMD EPYC).", "pydefect, finite-size charge corrections, 9 runs: 2 to 4 s each on 4 vCPUs, summing to 25 s.", "Its runs, timed or not, include those on the perfect crystal, and the semilocal search for the defect's structures."]}}